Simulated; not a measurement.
{"formula": "Ca3Ti2O7", "space_group": "Cmc2_1", "property": "dielectric response", "method": {"name": "r²SCAN perturbation theory, at 0 K", "program": "dft", "known_error": "In our tests against measurements, in r²SCAN, electronic permittivities under 5, in transition metals' compounds, were typically 10% off (4 crystals), and static ones over 40 were from 6 to 130% too high, the largest worst (8, mostly measured at room temperature)."}, "notes": ["The indices and the reflectance, at normal incidence, hold well below the gap and above the vibrations, and the polarisability is by Clausius and Mossotti's relation. A single permittivity is a mean over directions, and the single index and the reflectance follow from the mean electronic permittivity. The principal indices are listed lowest first, and the birefringence is their spread.", "Tensors have x along a and y in the plane of a and b, and a Born tensor is that of the atom at its site's listed position, with a row for each direction of the field. An element's sites are numbered in the structure's order.", "The listed frequencies are harmonic, at Γ and transverse, with each degenerate set given once. Stability away from Γ wasn't calculated.", "The static permittivity is for a cell that keeps its shape, so it leaves out any part from a piezoelectric strain.", "The remaining notes are on the crystal's structure and ground state.", "The gap in r²SCAN is typically 20 to 30% too narrow, by our tests."], "values": {"static_permittivity": 72.0, "electronic_permittivity": 4.88, "ionic_permittivity": 67.1, "refractive_index": 2.21, "principal_refractive_indices": [2.183, 2.218, 2.226], "birefringence": 0.043, "reflectance_below_the_gap": 0.142, "electronic_polarisability_Å3_per_formula_unit": 19.2, "static_permittivity_tensor": [[25.5, 0, 0], [0, 99.8, 0], [0, 0, 90.7]], "electronic_permittivity_tensor": [[4.76, 0, 0], [0, 4.95, 0], [0, 0, 4.92]], "born_charges_e": [{"site": "Ca1", "mean": 2.34, "tensor": [[2.1, 0, 0], [0, 2.49, -0.18], [0, -0.13, 2.42]]}, {"site": "Ca2", "mean": 2.48, "tensor": [[2.82, 0.15, -0.1], [-0.01, 2.34, -0.03], [0.06, -0.11, 2.29]]}, {"site": "Ti", "mean": 6.27, "tensor": [[5.72, -0.51, -0.17], [0.44, 6.6, 0.52], [-0.12, -0.37, 6.49]]}, {"site": "O1", "mean": -2.83, "tensor": [[-4.6, 0, 0], [0, -2.05, -0.01], [0, 0.15, -1.85]]}, {"site": "O2", "mean": -2.89, "tensor": [[-1.67, -0.01, 0.01], [0.05, -3.53, -1.48], [-0.02, -1.56, -3.47]]}, {"site": "O3", "mean": -2.95, "tensor": [[-1.6, -0.01, -0.11], [-0.03, -3.6, -1.65], [-0.1, -1.66, -3.65]]}, {"site": "O4", "mean": -2.66, "tensor": [[-4.01, 0.16, 0.08], [0.21, -2.03, -0.01], [0.05, 0.07, -1.95]]}], "infrared_active_frequencies_cm-1": [110, 125, 126, 138, 160, 162, 167, 170, 173, 173, 182, 205, 213, 214, 216, 228, 229, 237, 249, 251, 252, 272, 274, 275, 295, 297, 298, 311, 312, 332, 342, 349, 367, 376, 409, 438, 450, 450, 477, 478, 486, 506, 507, 515, 518, 526, 545, 547, 552, 664, 719, 791], "permittivity_that_each_adds": [0.01, 16.2, 22.1, 0.02, 1.62, 3.15, 0.04, 4.25, 0.01, 9.09, 0.02, 0.08, 0.1, 1.8, 0.33, 0.04, 0.05, 0.13, 0.39, 0.98, 0.03, 0.37, 0.04, 1.2, 0.0, 0.01, 0.44, 0.12, 0.15, 0.07, 0.01, 2.68, 0.17, 0.14, 0.3, 0.01, 0.0, 0.0, 0.02, 0.0, 0.0, 0.0, 0.04, 0.29, 0.0, 0.21, 0.0, 0.3, 0.11, 0.0, 0.01, 0.0], "other_optical_frequencies_cm-1": [108, 141, 178, 180, 207, 226, 238, 274, 322, 335, 396, 443, 448, 480, 517, 529, 805], "highest_polar_longitudinal_frequency_cm-1": 792}, "measured": ["Measured: refractive index 2.16 (at 589 nm, along c).", "Measured: refractive index 2.22 (at 589 nm, greatest principal value).", "Measured: refractive index 2.22 (at 589 nm, greatest principal value, annealed at 1200 C).", "Measured: static permittivity 46 (ceramic, at 2.69 GHz).", "Measured: static permittivity 46 (ceramic, at microwave frequency).", "Measured: static permittivity 46 (ceramic, microwave frequency)."], "structure": {"cell": {"a": 19.387, "b": 5.406, "c": 5.451}, "sites": [["Ca", "4a", 0, 0.2463, 0], ["Ca", "8b", 0.1876, 0.2415, 0.076], ["Ti", "8b", 0.0996, 0.2499, 0.5438], ["O", "4a", 0, 0.3214, 0.5517], ["O", "8b", 0.0843, 0.0388, 0.2446], ["O", "8b", 0.1121, 0.4601, 0.8241], ["O", "8b", 0.1976, 0.1862, 0.5164]], "relaxed_in": "r²SCAN", "starting_structure": "a calculated one from the Materials Project"}, "ground_state": {"method": "r²SCAN", "program": "dft", "energy_above_hull_meV_per_atom": 11, "magnetic_order": "none"}, "notes_on_the_results": {"notes": ["Of the 67.1 that the ions add to the mean permittivity, 22.1 comes from the vibration at 126 cm⁻¹ (kinetic energy 34% Ti, 34% O and 32% Ca), 16.2 from that at 125 cm⁻¹ (44% Ca, 36% O and 20% Ti) and 9.09 from that at 173 cm⁻¹ (39% O, 38% Ca and 23% Ti). The polar vibrations' mean frequency, weighted by what each adds and taken over inverse squares, is 145 cm⁻¹.", "The lowest optical vibration's kinetic energy is 68% Ti and 26% Ca, and the highest one's 99% O."]}, "run_times": {"this_property": ["r²SCAN DFPT Γ-point phonons, permittivity and Born charges with their ground state (24 atoms, 75 k-points, 144-point k-mesh for the field's response in a reduced basis): 30 min on 16 vCPUs (AMD EPYC)."]}}